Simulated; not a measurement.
{"series": "Permittivity and gap: rutile TiO₂ with 2 Al for Ti and 1 O vacancy in 16 formula units, in the lowest arrangement found, as a (101) film strained 50% of the way to the lattice of an electrode", "what_changes": "the electrode", "about": "These values are gathered from the members' own records, and the series may have further members that aren't given here. A pair of members is compared in the methods that have both. The methods disagree on it if two put it in opposite orders, each by more than any stated margin, and it's otherwise too close to tell if one is within that margin. Signs are counted likewise. A percentage is null where the mean size is within the margin. Agreement between methods doesn't show that they're right.", "quantities": [{"quantity": "1000 over the static permittivity normal to the film", "methods_and_checks": ["DFT in VASP at 0 K, in small ordered cells, from structures that the learned potential PET-MAD proposed. Each functional has its own relaxations. A ferroelectric cell's permittivity is that of one frozen domain. So a dopant or strain that makes it more polar can lower it here, and yet raise it at room temperature, by bringing the Curie point nearer. No such permittivity has a check against measurements. Of the checks against measurements that bear on such cells, r²SCAN+rVV10 passed 1 and missed 4, as the members' records say. It missed the check of changes with doping and alloying. A doped cell is one arrangement in one shape of cell, either of which can decide the sign of a change. Undoped rutile TiO₂ is much too soft here. Its permittivity in r²SCAN+rVV10 is about 270 along a and 440 along c, against a measured 90 and 167 at room temperature, and 115 and 251 at 4 K (Samara and Peercy). So it probably turns polar too readily with strain or dopants. In PBEsol even the stress-free crystal distorts, by its vibration at (½, ½, ¼), which the real one doesn't."], "members": [{"member": "IrO₂", "note": "By formal charges, its ions' shifts give a polarisation in µC/cm² of 7.7 in r²SCAN+rVV10, 9.6 in PBEsol and 7.9 in the LDA. Its own record lists a doubt.", "r²SCAN+rVV10": 1.9, "PBEsol": 3.3, "LDA": 3.4}, {"member": "MoO₂", "note": "Its own record lists a doubt."}, {"member": "RuO₂", "note": "By formal charges, its ions' shifts give a polarisation in µC/cm² of 7.7 in r²SCAN+rVV10, 8.9 in PBEsol and 7.8 in the LDA. Its own record lists a doubt.", "r²SCAN+rVV10": 2.4, "PBEsol": 2.7, "LDA": 3.7}, {"member": "SnO₂", "note": "Its own record lists a doubt."}]}, {"quantity": "1000 over the mean static permittivity", "methods_and_checks": ["DFT in VASP at 0 K, in small ordered cells, from structures that the learned potential PET-MAD proposed. Each functional has its own relaxations. A ferroelectric cell's permittivity is that of one frozen domain. So a dopant or strain that makes it more polar can lower it here, and yet raise it at room temperature, by bringing the Curie point nearer. No such permittivity has a check against measurements. Of the checks against measurements that bear on such cells, r²SCAN+rVV10 passed 1 and missed 4, as the members' records say. It missed the check of changes with doping and alloying. A doped cell is one arrangement in one shape of cell, either of which can decide the sign of a change. Undoped rutile TiO₂ is much too soft here. Its permittivity in r²SCAN+rVV10 is about 270 along a and 440 along c, against a measured 90 and 167 at room temperature, and 115 and 251 at 4 K (Samara and Peercy). So it probably turns polar too readily with strain or dopants. In PBEsol even the stress-free crystal distorts, by its vibration at (½, ½, ¼), which the real one doesn't."], "members": [{"member": "IrO₂", "note": "By formal charges, its ions' shifts give a polarisation in µC/cm² of 7.7 in r²SCAN+rVV10, 9.6 in PBEsol and 7.9 in the LDA. Its own record lists a doubt.", "r²SCAN+rVV10": 3.4, "PBEsol": 4.9}, {"member": "MoO₂", "note": "Its own record lists a doubt."}, {"member": "RuO₂", "note": "By formal charges, its ions' shifts give a polarisation in µC/cm² of 7.7 in r²SCAN+rVV10, 8.9 in PBEsol and 7.8 in the LDA. Its own record lists a doubt.", "r²SCAN+rVV10": 4.3, "PBEsol": 4.4, "LDA": 6.2}, {"member": "SnO₂", "note": "Its own record lists a doubt."}]}, {"quantity": "the permittivity between fields of ±1 MV/cm normal to the film", "methods_and_checks": ["DFT in VASP at 0 K, in small ordered cells, from structures that the learned potential PET-MAD proposed. Each functional has its own relaxations. Of the checks against measurements that bear on such cells, r²SCAN+rVV10 passed none and missed 1, as the members' records say. A doped cell is one arrangement in one shape of cell, either of which can decide the sign of a change."], "members": [{"member": "IrO₂", "note": "The field switches it in PBEsol. Its own record lists a doubt.", "r²SCAN+rVV10": 183.0, "PBEsol": 232.0, "LDA": 171.0}, {"member": "MoO₂", "note": "The field switches it in every functional. Its own record lists a doubt."}, {"member": "RuO₂", "note": "The field switches it in PBEsol. Its own record lists a doubt.", "r²SCAN+rVV10": 181.0, "PBEsol": 229.0, "LDA": 168.0}, {"member": "SnO₂", "note": "The field switches it in every functional. Its own record lists a doubt."}]}, {"quantity": "the gap, in eV", "methods_and_checks": ["DFT in VASP at 0 K, in small ordered cells, from structures that the learned potential PET-MAD proposed. Each functional has its own relaxations, but for the hybrids and any G₀W₀, which are on the r²SCAN+rVV10 structures. Of the checks against measurements that bear on such cells, HSE06 passed 1 and missed none, as the members' records say. A doped cell is one arrangement in one shape of cell, either of which can decide the sign of a change."], "members": [{"member": "IrO₂", "note": "Its own record lists a doubt.", "r²SCAN+rVV10": 2.32, "PBEsol": 2.0, "LDA": 1.94, "HSE06": 3.52, "dielectric-dependent hybrid": 3.32}, {"member": "MoO₂", "note": "Its own record lists a doubt.", "r²SCAN+rVV10": 2.42, "PBEsol": 2.1, "LDA": 2.02, "HSE06": 3.61, "dielectric-dependent hybrid": 3.46}, {"member": "RuO₂", "note": "Its own record lists a doubt.", "r²SCAN+rVV10": 2.32, "PBEsol": 1.99, "LDA": 1.94, "HSE06": 3.52, "dielectric-dependent hybrid": 3.32}, {"member": "SnO₂", "note": "Its own record lists a doubt.", "r²SCAN+rVV10": 2.42, "PBEsol": 2.1, "LDA": 2.03, "HSE06": 3.62, "dielectric-dependent hybrid": 3.47}], "agreement": {"margin": 0.02, "all methods": {"on_each_member's_sign": {"agree": 4, "disagree": 0}, "on_each_pair's_order": {"agree": 4, "disagree": 0, "too_close_to_tell": 2}}, "PBEsol against r²SCAN+rVV10": {"on_each_member's_sign": {"agree": 4, "disagree": 0}, "on_each_pair's_order": {"agree": 4, "disagree": 0, "too_close_to_tell": 2}, "mean_difference": -0.322, "mean_absolute_difference_as_percent_of_the_mean_size": 13.6, "mean_absolute_difference_in_changes_between_members_as_percent_of_their_mean_size": 7.5}, "LDA against r²SCAN+rVV10": {"on_each_member's_sign": {"agree": 4, "disagree": 0}, "on_each_pair's_order": {"agree": 4, "disagree": 0, "too_close_to_tell": 2}, "mean_difference": -0.387, "mean_absolute_difference_as_percent_of_the_mean_size": 16.4, "mean_absolute_difference_in_changes_between_members_as_percent_of_their_mean_size": 17.5}, "HSE06 against r²SCAN+rVV10": {"on_each_member's_sign": {"agree": 4, "disagree": 0}, "on_each_pair's_order": {"agree": 4, "disagree": 0, "too_close_to_tell": 2}, "mean_difference": 1.2, "mean_absolute_difference_as_percent_of_the_mean_size": 50.5, "mean_absolute_difference_in_changes_between_members_as_percent_of_their_mean_size": 7.5}, "dielectric-dependent hybrid against r²SCAN+rVV10": {"on_each_member's_sign": {"agree": 4, "disagree": 0}, "on_each_pair's_order": {"agree": 4, "disagree": 0, "too_close_to_tell": 2}, "mean_difference": 1.02, "mean_absolute_difference_as_percent_of_the_mean_size": 43.1, "mean_absolute_difference_in_changes_between_members_as_percent_of_their_mean_size": 47.5}}}]}